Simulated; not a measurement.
{"formula": "RbTlCeF6", "space_group": "P4_2nm", "property": "Bader charges", "method": {"name": "r²SCAN, with Bader's analysis of the density", "program": "our DFT code", "known_error": "In our tests on over 100 crystals, our DFT code's and VASP's mean charges of an element differed by 0.01 e in the median, and by about 0.3 e at most, in perchlorates, where our DFT code's match a calculation with all the electrons."}, "notes": ["A Bader charge is not an oxidation state: in a salt it's usually smaller, and in an alloy it also counts how the atoms share the space.", "Our own script averages the atoms' charges, and gives any maximum of the density on a bond between two like atoms of a non-metal or metalloid to those atoms.", "The values leave out spin–orbit coupling.", "The remaining notes are on the crystal's structure and ground state.", "Without spin–orbit coupling, the gap in r²SCAN of a halide of Tl or Pb is typically about 10% too narrow."], "values": {"mean_charges_e": {"Rb": 0.92, "Tl": 0.91, "Ce": 2.62, "F": -0.74}, "mean_basin_volumes_Å3": {"Rb": 27.0, "Tl": 32.3, "Ce": 16.1, "F": 18.8}}, "structure": {"cell": {"a": 5.833, "c": 12.234}, "sites": [["Rb", "2a", 0, 0, 0], ["Tl", "2a", 0, 0, 0.328], ["Ce", "2a", 0, 0, 0.6661], ["F", "4c", 0.174, 0.174, 0.534], ["F", "4c", 0.1762, 0.1762, 0.7982], ["F", "4c", 0.236, 0.236, 0.1686]], "relaxed_in": "r²SCAN", "starting_structure": "a calculated one from the Alexandria database"}, "ground_state": {"method": "r²SCAN", "program": "our DFT code", "energy_above_hull_meV_per_atom": 59, "magnetic_order": "none"}, "notes_on_the_results": {"notes": ["The basins leave out 10% of the cell, where the density is under 0.001 electrons per bohr³."]}, "run_times": {"this_property": ["Our DFT code, r²SCAN single point with Bader charges (18 atoms, 100 k-points): 98 s on 4 vCPUs (Intel Xeon)."]}}